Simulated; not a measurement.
{"material": "amorphous SiO₂/largely crystalline HfO₂ with an oxide layer of 75% Lu and 25% Ho", "family": "dipole layers between amorphous silica and largely crystalline hafnia", "design": {"dopant": "Ho", "codopant": "Lu", "share": 75}, "added_cations_1e14_per_cm2": {"Ho": 1.81, "Lu": 5.44}, "method": "Learned potentials made this structure. NEP89 quenched the two films, and PET-MAD relaxed them, and then, with every mass set to 25 u, melted the middle of the stack at 5000 K, held it at 3200 K for 4.5 ps, cooled it to 1400 K in 9 ps and then to 100 K, and relaxed it. r²SCAN in our DFT code at 500 eV (PAW, Γ point, dipole correction) then relaxed it for up to 12 steps, towards 0.12 eV/Å. Atoms tagged 0 stayed where the potentials put them, and those tagged 2 moved as one body. The undoped stacks' and crystalline oxides' values were calculated beforehand in our DFT code, with the same PAW files. A threshold shift is the vacuum step of a blank, which is the same stack with a layer of HfO₂, less this stack's. The learned potential is poor for open 4f shells, so it melted Y in place of Ho, and only the DFT relaxation tells the two apart. There Ho is trivalent, with its 4f electrons held in the core, so their levels are left out of the gap.", "check_against_measurements": "This method missed its check: for six elements, differences between mean shifts were 0.32 V off, where 0.25 was allowed and predicting no change gives 0.44. That supports a large change's direction, and not its size. The other quantities are unchecked. No measured shift was compared for Ho. No measured shift was compared for Lu.", "limits": "There is no silicon channel, gate metal or fixed charge, and the layer was put at the interface by hand. The potentials have no explicit long-range electrostatics. PET-MAD's energies favour large dipoles more than r²SCAN's do, so it probably exaggerates differences between layers. The slab's free faces can set its gap. The melt's height is fixed by an assumed volume for each oxide, which the added thickness mostly repeats.", "note": "This is one small glass. Its step scatters from glass to glass by 0.6 to 1.2 V, depending on the layer, so only the mean of many is a prediction. A state's shares are as our DFT code divides it among the atoms, and another division would give other shares.", "caution": "Some of these results are doubtful; see the notes after them.", "zero_of_the_shifts": "The blank only adds HfO₂ to HfO₂, which should shift nothing, yet its vacuum step lies 0.26 ± 0.05 V from that of the stack with no layer, for an unknown cause. So the zero of these shifts is unsure by about that much, and those from the blank were mostly more negative than the measured ones. This layer's mean shift is negative from the blank and positive from the stack with no layer, so the calculation doesn't show which way it moves a threshold.", "threshold_shift_of_all_cells_V": {"mean": -0.136, "standard_error": 0.077, "cells": 128, "mean_from_the_stack_with_no_layer": 0.129}, "r2SCAN": {"vacuum_step_hafnia_less_silica_eV": -1.195, "slab_gap_eV": 3.984, "highest_filled_state_shares": {"O": 0.94, "Si": 0.03, "Hf": 0.01, "Lu": 0.01, "Ho": 0.0}, "lowest_empty_state_shares": {"O": 0.4, "Si": 0.0, "Hf": 0.6, "Lu": 0.0, "Ho": 0.0}, "threshold_shift_V": 0.23, "largest_force_left_eV_per_angstrom": 0.37, "dopants": {"Ho": {"effective_coordination_number": 4.79, "oxygen_bond_angstrom": 2.223, "share_of_its_oxygens_on_Si": 0.64, "share_of_its_oxygens_on_Hf": 0.45}, "Lu": {"effective_coordination_number": 5.27, "oxygen_bond_angstrom": 2.2, "share_of_its_oxygens_on_Si": 0.48, "share_of_its_oxygens_on_Hf": 0.63}}, "Si_O_Si_bridges": 39, "oxygens_on_one_Si": 18, "O_O_bonds": 0}, "HSE06_on_that_structure": {"vacuum_step_hafnia_less_silica_eV": -1.26, "slab_gap_eV": 5.079}, "structure_from_the_learned_potentials": {"cell_angstrom": [10.5, 10.5, 29.0], "elements": "O Si Si Si O O O Si O O O O O O O Si O O Si Si O O Si O O Si O O Si O Si O Si O Si O O O Si O O O O O Si Si O O O Si O O O O Si O O Si O O O O O Si O Si O Si Si Si O O O O Hf O O O Hf Hf O Hf O Hf Hf O O Hf O O O O Hf O O O O Hf Hf O O O Hf O O Hf O O O O Hf O Hf Hf O O Hf Hf Hf O O O O O O O O O Hf O O Hf Hf Hf Hf O O O O Hf O O O O O Lu O O Lu Ho O O Ho O O O O O O O Lu Lu Lu Lu", "tags": "00010101100101010011101101110001011110000001000010010101011110101100010112121211111222221212111212222222112122211212121121221211112122121122211111111111111111111111", "positions_angstrom": [[7.743, 0.365, 5.528], [9.655, 6.299, 8.147], [7.18, 1.645, 6.403], [10.208, 7.262, 10.934], [1.966, 5.513, 5.73], [2.752, 3.91, 9.694], [10.245, 7.582, 7.362], [2.183, 9.024, 10.221], [1.236, 7.744, 10.539], [6.762, 8.245, 5.333], [7.498, 1.3, 7.981], [9.98, 8.097, 15.905], [8.402, 5.485, 7.496], [5.498, 0.478, 12.056], [0.429, 5.288, 8.068], [9.446, 10.117, 11.992], [3.124, 0.401, 6.754], [3.268, 7.054, 7.492], [0.032, 9.509, 16.387], [2.22, 3.379, 11.141], [7.839, 5.622, 14.751], [9.973, 4.476, 5.776], [7.223, 4.08, 14.92], [4.246, 6.716, 12.305], [5.882, 6.712, 7.321], [3.064, 2.194, 15.839], [6.076, 8.284, 11.63], [7.113, 10.043, 10.064], [1.796, 0.036, 7.624], [5.55, 1.588, 6.204], [4.544, 6.226, 8.079], [9.73, 0.447, 10.561], [3.195, 3.532, 8.171], [9.349, 6.804, 9.635], [0.542, 5.205, 12.997], [1.153, 6.424, 13.945], [10.104, 5.997, 11.916], [1.057, 1.199, 8.519], [6.973, 10.341, 8.53], [4.412, 6.795, 5.194], [4.245, 4.676, 7.696], [9.366, 8.758, 5.342], [4.045, 2.17, 8.279], [6.244, 4.006, 13.592], [7.913, 9.271, 5.922], [8.308, 4.665, 6.099], [7.144, 5.593, 5.295], [2.264, 9.379, 8.67], [3.295, 2.506, 11.942], [2.872, 6.86, 5.914], [5.365, 10.351, 8.172], [4.791, 6.631, 9.666], [7.734, 9.245, 7.571], [3.663, 8.766, 10.752], [6.051, 6.814, 5.709], [0.898, 2.458, 10.843], [7.751, 3.126, 6.073], [6.567, 9.906, 11.59], [10.442, 0.124, 13.13], [8.132, 2.796, 15.063], [8.807, 0.624, 19.773], [1.903, 3.441, 7.159], [0.744, 4.128, 19.977], [0.908, 4.65, 6.636], [0.215, 4.136, 16.705], [4.694, 7.565, 11.014], [0.64, 10.018, 6.653], [0.274, 8.526, 6.162], [4.538, 0.976, 7.321], [0.682, 1.037, 10.14], [1.712, 7.989, 5.524], [7.899, 10.198, 12.475], [3.07, 5.731, 18.188], [2.179, 5.792, 21.985], [9.893, 2.342, 19.598], [10.152, 2.296, 21.778], [9.564, 0.312, 16.461], [2.18, 9.292, 21.988], [4.779, 2.197, 19.715], [4.443, 5.578, 19.764], [3.158, 9.188, 18.142], [9.78, 5.798, 19.653], [0.572, 6.084, 18.084], [3.645, 9.291, 23.385], [6.31, 0.548, 22.283], [7.425, 2.299, 21.986], [4.897, 5.797, 21.801], [6.31, 7.546, 22.284], [4.072, 1.663, 14.664], [4.94, 0.545, 23.758], [3.145, 3.662, 16.563], [7.756, 4.048, 23.802], [7.203, 7.536, 18.542], [3.47, 3.728, 19.516], [0.951, 2.167, 18.178], [7.422, 9.297, 21.988], [3.236, 9.064, 14.017], [3.645, 2.29, 23.385], [8.902, 2.296, 23.366], [10.194, 7.546, 23.733], [7.754, 0.549, 23.801], [10.15, 5.795, 21.778], [3.644, 5.791, 23.383], [4.897, 9.296, 21.802], [8.346, 5.857, 17.967], [1.98, 0.403, 18.391], [2.497, 7.54, 23.801], [8.701, 7.479, 20.01], [2.497, 4.041, 23.801], [4.94, 7.542, 23.758], [1.065, 0.541, 22.266], [0.574, 9.252, 18.054], [9.773, 9.285, 19.714], [1.065, 4.041, 22.263], [0.794, 0.44, 20.114], [2.497, 0.541, 23.806], [7.199, 4.014, 18.317], [8.902, 5.795, 23.366], [1.673, 4.174, 18.068], [8.62, 2.506, 17.915], [10.196, 4.043, 23.734], [5.767, 9.101, 17.915], [10.193, 0.546, 23.734], [4.94, 4.045, 23.759], [6.063, 7.681, 20.177], [4.898, 2.298, 21.802], [6.031, 0.427, 20.099], [5.742, 5.876, 18.262], [4.682, 9.277, 19.656], [3.526, 7.465, 19.91], [2.18, 2.29, 21.987], [3.027, 7.058, 14.129], [1.064, 7.542, 22.263], [8.901, 9.295, 23.366], [2.049, 7.491, 18.464], [7.424, 5.796, 21.986], [1.509, 9.964, 15.851], [8.694, 4.068, 19.847], [7.755, 7.546, 23.8], [6.31, 4.047, 22.284], [10.15, 9.296, 21.778], [6.001, 4.053, 20.12], [3.49, 0.608, 19.727], [6.018, 2.295, 18.178], [3.354, 1.108, 17.032], [5.057, 2.292, 12.968], [2.83, 7.308, 16.215], [10.269, 4.309, 14.048], [7.466, 0.583, 18.129], [9.887, 5.947, 15.737], [0.792, 7.627, 20.118], [1.74, 4.59, 12.093], [1.977, 0.328, 13.696], [1.706, 10.441, 10.905], [9.565, 8.536, 11.64], [8.363, 9.12, 18.205], [1.613, 2.034, 15.098], [6.354, 4.268, 16.326], [4.106, 5.392, 14.407], [5.237, 7.525, 15.228], [5.976, 6.317, 13.677], [4.0, 9.157, 16.111], [10.028, 2.362, 15.775], [4.463, 5.506, 16.448]]}, "structure_after_r2SCAN": {"cell_angstrom": [10.5, 10.5, 29.0], "elements": "O Si Si Si O O O Si O O O O O O O Si O O Si Si O O Si O O Si O O Si O Si O Si O Si O O O Si O O O O O Si Si O O O Si O O O O Si O O Si O O O O O Si O Si O Si Si Si O O O O Hf O O O Hf Hf O Hf O Hf Hf O O Hf O O O O Hf O O O O Hf Hf O O O Hf O O Hf O O O O Hf O Hf Hf O O Hf Hf Hf O O O O O O O O O Hf O O Hf Hf Hf Hf O O O O Hf O O O O O Lu O O Lu Ho O O Ho O O O O O O O Lu Lu Lu Lu", "tags": "00010101100101010011101101110001011110000001000010010101011110101100010112121211111222221212111212222222112122211212121121221211112122121122211111111111111111111111", "positions_angstrom": [[7.743, 0.365, 5.528], [9.655, 6.299, 8.147], [7.18, 1.645, 6.403], [10.146, 7.285, 10.883], [1.966, 5.513, 5.73], [2.709, 3.99, 9.627], [10.245, 7.582, 7.362], [2.17, 8.958, 10.202], [1.165, 7.715, 10.446], [6.762, 8.245, 5.333], [7.498, 1.3, 7.981], [9.748, 7.225, 15.753], [8.402, 5.485, 7.496], [5.355, 0.248, 11.751], [0.429, 5.288, 8.068], [9.375, 10.136, 12.041], [3.124, 0.401, 6.754], [3.268, 7.054, 7.492], [-0.262, 8.648, 16.219], [2.28, 3.405, 11.068], [7.887, 4.953, 14.727], [9.973, 4.476, 5.776], [7.368, 3.386, 14.725], [4.449, 6.446, 12.262], [5.882, 6.712, 7.321], [3.224, 1.338, 15.625], [6.112, 8.189, 11.454], [7.253, 9.997, 10.024], [1.796, 0.036, 7.624], [5.55, 1.588, 6.204], [4.544, 6.226, 8.079], [9.744, 0.501, 10.658], [3.195, 3.532, 8.171], [9.268, 6.849, 9.597], [0.508, 5.11, 12.81], [1.128, 6.175, 13.901], [10.076, 5.983, 11.805], [1.057, 1.199, 8.519], [6.973, 10.341, 8.53], [4.412, 6.795, 5.194], [4.245, 4.676, 7.696], [9.366, 8.758, 5.342], [4.045, 2.17, 8.279], [6.469, 3.431, 13.351], [7.913, 9.271, 5.922], [8.308, 4.665, 6.099], [7.144, 5.593, 5.295], [2.264, 9.379, 8.67], [3.43, 2.579, 11.745], [2.872, 6.86, 5.914], [5.365, 10.351, 8.172], [4.791, 6.566, 9.647], [7.734, 9.245, 7.571], [3.566, 8.551, 10.86], [6.051, 6.814, 5.709], [0.97, 2.455, 10.838], [7.751, 3.126, 6.073], [6.56, 9.783, 11.474], [10.299, 0.079, 13.272], [8.41, 2.207, 14.805], [8.819, -0.278, 19.523], [1.903, 3.441, 7.159], [0.736, 3.202, 19.692], [0.908, 4.65, 6.636], [0.337, 3.181, 16.328], [4.723, 7.432, 11.023], [0.64, 10.018, 6.653], [0.274, 8.526, 6.162], [4.538, 0.976, 7.321], [0.707, 1.026, 10.174], [1.712, 7.989, 5.524], [7.802, 10.158, 12.463], [3.062, 4.808, 17.942], [2.167, 4.861, 21.731], [9.879, 1.437, 19.347], [10.14, 1.366, 21.524], [9.187, -0.597, 16.312], [2.168, 8.362, 21.734], [4.791, 1.286, 19.467], [4.433, 4.644, 19.519], [3.125, 8.29, 17.921], [9.786, 4.871, 19.395], [0.57, 5.167, 17.792], [3.634, 8.36, 23.131], [6.298, -0.382, 22.029], [7.413, 1.369, 21.732], [4.886, 4.867, 21.547], [6.298, 6.615, 22.029], [4.313, 1.021, 14.498], [4.929, -0.386, 23.504], [3.272, 2.748, 16.435], [7.744, 3.118, 23.548], [7.214, 6.594, 18.307], [3.472, 2.81, 19.3], [0.924, 1.232, 17.884], [7.411, 8.367, 21.734], [3.343, 8.392, 14.054], [3.634, 1.36, 23.131], [8.89, 1.366, 23.112], [10.183, 6.616, 23.478], [7.742, -0.382, 23.547], [10.139, 4.865, 21.524], [3.633, 4.861, 23.129], [4.885, 8.366, 21.548], [8.368, 4.914, 17.745], [1.95, -0.509, 18.124], [2.486, 6.61, 23.547], [8.685, 6.525, 19.78], [2.486, 3.111, 23.547], [4.929, 6.612, 23.504], [1.054, -0.389, 22.012], [0.493, 8.394, 17.782], [9.758, 8.359, 19.489], [1.054, 3.111, 22.009], [0.808, -0.5, 19.86], [2.485, -0.39, 23.552], [7.212, 3.086, 18.072], [8.89, 4.865, 23.111], [1.667, 3.251, 17.774], [8.637, 1.631, 17.671], [10.184, 3.112, 23.48], [5.77, 8.243, 17.702], [10.181, -0.385, 23.48], [4.929, 3.114, 23.505], [6.053, 6.771, 19.92], [4.886, 1.368, 21.548], [6.011, -0.487, 19.876], [5.747, 4.951, 18.03], [4.667, 8.383, 19.435], [3.522, 6.542, 19.65], [2.168, 1.359, 21.733], [3.077, 6.391, 13.96], [1.053, 6.612, 22.009], [8.89, 8.365, 23.112], [2.067, 6.564, 18.203], [7.413, 4.866, 21.732], [1.058, 9.322, 15.555], [8.683, 3.148, 19.632], [7.744, 6.615, 23.546], [6.298, 3.116, 22.03], [10.139, 8.365, 21.524], [6.002, 3.127, 19.872], [3.482, -0.27, 19.433], [6.02, 1.375, 17.917], [3.351, 0.097, 16.684], [5.019, 1.974, 12.815], [2.976, 6.477, 16.031], [10.268, 4.029, 13.661], [7.5, -0.325, 17.844], [9.912, 5.088, 15.598], [0.782, 6.702, 19.844], [1.839, 4.68, 11.971], [1.888, -0.501, 13.662], [1.687, 10.358, 10.936], [9.585, 8.558, 11.664], [8.339, 8.19, 18.035], [1.796, 1.27, 14.838], [6.397, 3.363, 16.067], [4.187, 4.694, 14.138], [5.468, 6.696, 15.223], [6.102, 5.64, 13.563], [4.29, 8.296, 16.042], [10.125, 1.293, 15.496], [4.501, 4.628, 16.222]]}, "notes_on_the_results": {"known_limit": "Where our DFT code holds a lanthanide's 4f shell in the core, it uses pslibrary's PAW files with an added f projector. That projector was set by agreement with VASP, so a repeat in VASP isn't wholly independent. "}, "run_times": ["melt and quench of 2 cells with the learned potential PET-MAD, 64 runs (164 atoms): 2,231 to 6,120 s each on 4 vCPUs (AMD EPYC, Intel Xeon).", "r²SCAN relaxation in our DFT code, 128 runs (164 atoms): 119 to 1,340 s each on 16 vCPUs (AMD EPYC, Intel Xeon).", "HSE06 single point in our DFT code, 4 runs (164 atoms): 562 to 1,025 s each on 16 vCPUs (AMD EPYC, Intel Xeon)."]}